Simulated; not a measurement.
{"series": "Loss of NHMe from As(NHMe)Z2 as a radical, in the gas", "what_changes": "the ligand Z, which stays", "about": "These values are gathered from the members' own records, and the series may have further members that aren't given here. A pair of members is compared in the methods that have both. The methods disagree on it if two put it in opposite orders, each by more than any stated margin, and it's otherwise too close to tell if one is within that margin. Signs are counted likewise. A percentage is null where the mean size is within the margin. Agreement between methods doesn't show that they're right.", "quantities": [{"quantity": "the reaction's enthalpy at 298 K, in kJ/mol", "methods_and_checks": ["Single points, in Gaussian bases, on PBE0-D3(BJ) structures, with shared vibrational and spin–orbit terms. CCSD(T) is in a triple-zeta basis, with MP2's correction to quadruple zeta. A member may never have been made. The check that follows covers only the members that are marked as within it. On 36 measured main-group bond enthalpies (nearly all to H, halogens or alkyls, and none of them to Ga or In), ωB97M-V is off by a mean of 10 kJ/mol (3.1%), and passes the marks that were set beforehand."], "members": [{"member": "AsH2(NHMe) (Z = H)", "ωB97M-V": 245.5, "PBE0-D3(BJ)": 240.4, "r²SCAN-D4": 226.3, "ωB97M(2)": 256.2, "CCSD(T)": 247.9}, {"member": "AsMe2(NHMe) (Z = Me)", "ωB97M-V": 260.7, "PBE0-D3(BJ)": 252.2, "r²SCAN-D4": 239.0, "ωB97M(2)": 271.5, "CCSD(T)": 264.1}, {"member": "AsCl2(NHMe) (Z = Cl)", "ωB97M-V": 269.9, "PBE0-D3(BJ)": 262.5, "r²SCAN-D4": 251.5, "ωB97M(2)": 281.1, "CCSD(T)": 273.1}, {"member": "As(NHMe)3 (Z = NHMe, methylamido)", "ωB97M-V": 269.3, "PBE0-D3(BJ)": 259.0, "r²SCAN-D4": 246.7, "ωB97M(2)": 279.2, "CCSD(T)": 273.9}], "agreement": {"margin": 4.0, "all methods": {"on_each_member's_sign": {"agree": 4, "disagree": 0}, "on_each_pair's_order": {"agree": 5, "disagree": 0, "too_close_to_tell": 1}}, "PBE0-D3(BJ) against ωB97M-V": {"on_each_member's_sign": {"agree": 4, "disagree": 0}, "on_each_pair's_order": {"agree": 5, "disagree": 0, "too_close_to_tell": 1}, "mean_difference": -7.82, "mean_absolute_difference_as_percent_of_the_mean_size": 3.0, "mean_absolute_difference_in_changes_between_members_as_percent_of_their_mean_size": 20.4}, "r²SCAN-D4 against ωB97M-V": {"on_each_member's_sign": {"agree": 4, "disagree": 0}, "on_each_pair's_order": {"agree": 5, "disagree": 0, "too_close_to_tell": 1}, "mean_difference": -20.5, "mean_absolute_difference_as_percent_of_the_mean_size": 7.8, "mean_absolute_difference_in_changes_between_members_as_percent_of_their_mean_size": 18.5}, "ωB97M(2) against ωB97M-V": {"on_each_member's_sign": {"agree": 4, "disagree": 0}, "on_each_pair's_order": {"agree": 5, "disagree": 0, "too_close_to_tell": 1}, "mean_difference": 10.7, "mean_absolute_difference_as_percent_of_the_mean_size": 4.1, "mean_absolute_difference_in_changes_between_members_as_percent_of_their_mean_size": 4.9}, "CCSD(T) against ωB97M-V": {"on_each_member's_sign": {"agree": 4, "disagree": 0}, "on_each_pair's_order": {"agree": 5, "disagree": 0, "too_close_to_tell": 1}, "mean_difference": 3.4, "mean_absolute_difference_as_percent_of_the_mean_size": 1.3, "mean_absolute_difference_in_changes_between_members_as_percent_of_their_mean_size": 8.3}}}, {"quantity": "the length of the bond that breaks, in Å", "methods_and_checks": ["Relaxed in PBE0-D3(BJ), in the DFT code. On 33 measured gas-phase bond lengths, PBE0-D3(BJ) is off by a mean of 0.009 Å (0.5%), and passes the marks that were set beforehand."], "members": [{"member": "AsH2(NHMe) (Z = H)", "PBE0-D3(BJ)": 1.844}, {"member": "AsMe2(NHMe) (Z = Me)", "PBE0-D3(BJ)": 1.852}, {"member": "AsCl2(NHMe) (Z = Cl)", "PBE0-D3(BJ)": 1.802}, {"member": "As(NHMe)3 (Z = NHMe, methylamido)", "PBE0-D3(BJ)": 1.857}]}]}